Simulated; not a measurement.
{"material": "amorphous In₅₁Zn₃₇Ga₁₂ oxide", "family": "amorphous oxide semiconductors", "design": {"base": "In", "second": "Ga", "second_percent": 12, "third": "Zn", "third_percent": 37, "fourth": null, "fourth_percent": 0}, "nominal_atomic_percent": {"Ga": 5.18, "In": 22.03, "O": 56.8, "Zn": 15.98}, "method": "One cell of this glass, which learned potentials quenched from the melt and DFT then relaxed. One cell's values scatter about the glass's. Springs kept the hot anions from pairing. So fast a quench leaves more disorder than a real glass has, and the composition may really crystallise or unmix. VASP then calculated the cells in r²SCAN+rVV10 at one k-point, without spin. A cell counts as relaxed if no force is over 0.15 eV/Å. A learned potential proposes how the ions follow a strain or a field, and directions in which it slides are pinned. That can leave one cell's modulus a fifth too high. The moduli are Voigt's averages, an upper bound. Neighbours are counted within 1.32 times the cation's usual distance to its three nearest anions, and their means are over the cations. The mean bond length averages each kind of bond's median. The formation energy is from the elements' crystals and molecules, whose runs had their own cutoff and k-meshes, with no correction. The electrons' responses are plain r²SCAN's. ε∞ is from our DFT code, by perturbation theory on a 3×3×3 mesh, with the cells as VASP had relaxed them. The ions' part of κ is VASP's, with Born charges from a finite field at one k-point. The spectrum is VASP's, of independent electrons on a 3×3×3 mesh, with the empty bands raised by HSE06's shift. Tauc's line is fitted where α is 30,000 to 200,000 per cm, and no gap is given where it ends well below the cells' lowest transitions. The index is at 633 nm, from our DFT code's ε∞, with that spectrum's dispersion.", "check_against_measurements": {"summary": "Against measurements on dense films and bulk glasses of oxides and oxynitrides, this method's mean error, and its root-mean-square error in a change, were: density 1% low and 5% (45 cases); Young's modulus 18% low and 21% (29 cases); index 1% high and 3% (34 cases); dielectric constant κ 3% low and 37% (76 cases); Tauc gap 13% low and 23% (31 cases, and 1 with no value). Over amorphous materials of all sorts, they were 1% high and 2% for 50 bond lengths, and 1% high and 13% for 53 coordination numbers. No formation energy or thermal conductivity was compared. Those cases had ε∞ from VASP's finite field at one k-point, so the index and κ with our DFT code's ε∞ haven't been compared with measurements.", "properties": {"density": {"bar": "met", "least_change_taken_as_resolved": "12%"}, "Young's modulus": {"bar": "missed, with an error in a change of 21% (23% among films), against a bar of 11% and 64% for predicting no change", "least_change_taken_as_resolved": "26%"}, "refractive index": {"bar": "missed, with an error in a change of 4.1% among films, against a bar of 3.5% and 19% for predicting no change", "least_change_taken_as_resolved": "7%"}, "dielectric constant κ": {"bar": "missed, with an error in a change of 37% (45% among films), against a bar of 15% and 90% for predicting no change", "least_change_taken_as_resolved": "57%"}, "mean bond length": {"bar": "missed, with an error in a change of 2.7% among films, against a bar of 2% and 22% for predicting no change", "least_change_taken_as_resolved": "4%"}, "mean coordination number": {"bar": "missed, with an error in a change of 13% (15% among films), against a bar of 10% and 69% for predicting no change", "least_change_taken_as_resolved": "17%"}}}, "atoms_in_the_cell": {"Ga": 5, "In": 23, "O": 58, "Zn": 16}, "density_g_per_cm3": 6.271, "youngs_modulus_gpa": 104.318, "mean_coordination": 4.977, "mean_bond_length_angstrom": 2.089, "formation_energy_ev_per_atom": -1.725, "static_dielectric_constant": 15.089, "refractive_index": 2.162, "bulk_modulus_gpa": 108.271, "shear_modulus_gpa": 38.942, "electronic_dielectric_constant": 4.361, "hse06_gap_between_levels_at_gamma_ev": 2.258, "failures": [], "structure_from_the_learned_potential": {"cubic_cell_side_angstrom": 10.984, "positions_angstrom": {"Ga": [[6.623, 4.94, 10.572], [5.862, 6.822, 1.914], [10.029, 6.384, 8.03], [7.398, 10.411, 5.774], [8.965, 2.602, 10.878]], "In": [[1.365, 0.255, 7.289], [3.1, 6.528, 3.978], [5.31, 2.187, 10.941], [6.837, 10.361, 9.015], [7.646, 7.572, 4.433], [10.058, 10.472, 10.711], [4.519, 9.512, 6.456], [2.946, 3.426, 5.766], [4.646, 9.724, 3.387], [3.149, 7.868, 1.19], [6.861, 10.127, 1.209], [2.248, 5.602, 8.379], [6.161, 2.029, 6.425], [10.806, 5.382, 5.241], [9.96, 9.075, 6.96], [3.901, 1.649, 3.256], [0.191, 4.855, 0.075], [9.453, 10.101, 3.168], [0.205, 3.382, 7.963], [8.845, 4.592, 2.754], [1.599, 10.257, 3.963], [0.041, 7.139, 2.349], [0.497, 2.514, 2.707]], "O": [[3.583, 7.61, 5.907], [3.923, 4.938, 7.384], [1.65, 3.939, 9.471], [4.09, 6.117, 1.895], [10.516, 1.707, 6.89], [7.986, 9.348, 10.543], [7.231, 3.421, 3.13], [0.608, 0.853, 0.354], [0.906, 9.699, 5.992], [4.81, 4.389, 10.494], [8.828, 9.306, 5.115], [6.82, 5.407, 8.78], [8.041, 8.591, 2.413], [1.476, 6.653, 0.772], [0.031, 7.199, 6.607], [10.885, 10.318, 8.575], [6.805, 6.759, 6.303], [2.336, 7.66, 8.571], [5.971, 0.023, 6.954], [5.76, 0.383, 2.719], [4.568, 2.902, 1.79], [9.992, 3.602, 9.711], [2.614, 9.214, 10.749], [5.507, 8.71, 8.434], [5.451, 2.273, 8.473], [10.829, 0.705, 3.808], [6.123, 9.219, 4.917], [9.694, 5.936, 1.239], [2.119, 2.515, 4.025], [10.205, 3.561, 4.196], [3.482, 10.591, 4.939], [5.854, 0.191, 10.636], [9.628, 4.836, 7.084], [9.854, 3.161, 1.436], [8.332, 10.403, 7.473], [2.287, 2.092, 7.377], [4.671, 2.36, 5.051], [10.48, 8.554, 0.333], [6.433, 6.174, 3.488], [0.246, 6.199, 9.35], [1.318, 4.628, 6.596], [3.252, 10.444, 7.949], [3.326, 1.421, 10.397], [5.266, 8.597, 1.631], [9.331, 6.297, 4.006], [8.811, 7.696, 8.202], [7.838, 1.134, 5.089], [6.979, 6.457, 0.515], [8.464, 0.423, 1.89], [4.123, 4.965, 4.721], [8.784, 1.009, 9.945], [2.868, 0.021, 2.375], [6.543, 3.979, 6.082], [7.245, 3.26, 0.008], [1.146, 6.002, 3.75], [1.622, 3.685, 1.225], [0.185, 9.007, 3.107], [2.934, 8.426, 3.193]], "Zn": [[7.729, 5.065, 6.977], [4.988, 6.088, 6.196], [7.324, 1.551, 3.081], [9.731, 1.86, 5.075], [6.887, 7.348, 8.23], [0.957, 7.914, 10.185], [8.631, 7.692, 0.569], [2.411, 0.015, 0.505], [9.466, 0.836, 8.192], [3.506, 4.378, 1.159], [1.826, 8.035, 6.666], [5.874, 4.24, 4.177], [3.763, 1.319, 8.496], [5.19, 4.169, 8.52], [1.693, 2.402, 10.688], [3.706, 8.971, 9.187]]}}, "structure_relaxed_by_dft": {"cubic_cell_side_angstrom": 10.954, "positions_angstrom": {"Ga": [[6.6, 4.927, 10.543], [5.851, 6.799, 1.912], [10.001, 6.356, 8.008], [7.38, 10.377, 5.754], [8.931, 2.581, 10.849]], "In": [[1.365, 0.249, 7.288], [3.089, 6.507, 3.963], [5.282, 2.178, 10.926], [6.822, 10.355, 8.994], [7.63, 7.551, 4.425], [10.013, 10.449, 10.703], [4.509, 9.481, 6.444], [2.94, 3.422, 5.757], [4.623, 9.697, 3.374], [3.139, 7.843, 1.184], [6.838, 10.087, 1.205], [2.264, 5.593, 8.367], [6.164, 2.023, 6.406], [10.776, 5.367, 5.218], [9.935, 9.05, 6.951], [3.887, 1.648, 3.259], [0.189, 4.835, 0.077], [9.419, 10.08, 3.167], [0.222, 3.372, 7.933], [8.803, 4.59, 2.741], [1.587, 10.234, 3.962], [0.031, 7.132, 2.329], [0.488, 2.487, 2.688]], "O": [[3.582, 7.586, 5.888], [3.922, 4.917, 7.359], [1.656, 3.935, 9.451], [4.081, 6.097, 1.895], [10.498, 1.696, 6.866], [7.962, 9.315, 10.508], [7.196, 3.411, 3.093], [0.585, 0.867, 0.375], [0.894, 9.679, 5.981], [4.778, 4.387, 10.46], [8.812, 9.273, 5.105], [6.814, 5.394, 8.75], [8.015, 8.569, 2.413], [1.479, 6.624, 0.763], [0.027, 7.177, 6.583], [10.864, 10.284, 8.579], [6.8, 6.753, 6.288], [2.334, 7.645, 8.545], [5.954, 0.023, 6.937], [5.751, 0.379, 2.707], [4.547, 2.901, 1.793], [9.973, 3.568, 9.673], [2.594, 9.192, 10.726], [5.492, 8.697, 8.421], [5.469, 2.252, 8.46], [10.794, 0.703, 3.798], [6.101, 9.186, 4.895], [9.656, 5.916, 1.222], [2.103, 2.511, 4.022], [10.17, 3.558, 4.175], [3.471, 10.57, 4.937], [5.834, 0.19, 10.616], [9.61, 4.803, 7.055], [9.815, 3.153, 1.434], [8.314, 10.375, 7.455], [2.278, 2.093, 7.37], [4.658, 2.346, 5.053], [10.462, 8.535, 0.348], [6.431, 6.14, 3.483], [0.244, 6.177, 9.333], [1.325, 4.632, 6.579], [3.247, 10.416, 7.928], [3.316, 1.409, 10.371], [5.243, 8.571, 1.618], [9.308, 6.291, 3.989], [8.788, 7.679, 8.193], [7.816, 1.133, 5.063], [6.967, 6.448, 0.508], [8.46, 0.419, 1.844], [4.108, 4.95, 4.708], [8.727, 0.993, 9.904], [2.856, 0.025, 2.375], [6.542, 3.967, 6.051], [7.21, 3.243, 0.02], [1.139, 5.988, 3.725], [1.607, 3.671, 1.233], [0.18, 8.99, 3.101], [2.914, 8.405, 3.184]], "Zn": [[7.721, 5.061, 6.944], [4.99, 6.066, 6.174], [7.311, 1.547, 3.051], [9.699, 1.869, 5.063], [6.864, 7.336, 8.227], [0.95, 7.902, 10.141], [8.617, 7.661, 0.544], [2.393, 0.017, 0.511], [9.441, 0.845, 8.165], [3.473, 4.373, 1.157], [1.819, 8.009, 6.63], [5.844, 4.219, 4.151], [3.771, 1.311, 8.471], [5.19, 4.148, 8.488], [1.691, 2.396, 10.65], [3.701, 8.955, 9.18]]}}, "run_times": ["r²SCAN response to a field in our DFT code, 4 runs (97 to 102 atoms): 26 to 30 s each on one H100."]}